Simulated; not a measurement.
{"formula": "CuZnTi(PO4)3", "space_group": "R3c", "property": "orbital make-up of the electronic states", "method": {"name": "r²SCAN, with Löwdin's projections of the states", "program": "our DFT code", "known_error": "In our tests on 61 crystals, our DFT code and VASP agreed within 0.05 eV on a centre and 1 point on a share nine times in ten, but another choice of orbitals often changes a share by 10 to 60% of itself, and typically moves a centre by 0.1 eV, or by 0.3 for an early metal's d and 0.7 for a metal's p."}, "notes": ["Our DFT code projects the states on free atoms' orbitals, made orthogonal by Löwdin's method, and our own script averages over energy, so counts and shares are approximate.", "A shell's centre is the mean energy of the middle 80% of its filled states, over all its element's atoms, and its marks are the means around their 10% and 90% points. Its count includes its share of the bonds, so a formally empty shell has one too.", "What a shell has below the lowest energy that is counted, as in the 2s bands of N, O and F, is left out, so its count can be short.", "In our tests against measurement (in arXiv:1505.05245 and arXiv:2007.11150), r²SCAN put the d states of Zn and Cd 1.6 to 3.2 eV too high.", "Energies are from the valence-band top, and states are counted down to −12 eV, or −17 for Zn 3d. A shell may have gaps between its marks, so its centre is a mean and needn't be a level. Weight in a distant band can pull a mark far out, and the centre too.", "The shares of the highest filled and the lowest empty state are means over any states that are degenerate with them. Those within 0.3 eV can differ, since a flatter band nearby can outweigh that state.", "The rest of the states lies in shells that aren't named, such as most elements' outer s, or in no orbital, as between the atoms. Most metals' empty p shells aren't projected on, so their neighbours' counts and shares take in part of that weight.", "The remaining notes are on the crystal's structure and ground state.", "r²SCAN can choose the wrong magnetic order, or give one to a crystal that really has none."], "caution": "The crystal's structure or ground state is in some doubt; see the notes after the results.", "values": {"filled_shells": {"Cu 3d": {"electrons_per_atom": 8.8, "centre_eV": -3.56, "lower_mark_eV": -6.2, "upper_mark_eV": -1.3}, "Zn 3d": {"electrons_per_atom": 10.0, "centre_eV": -4.44, "lower_mark_eV": -5.7, "upper_mark_eV": -2.8}, "Ti 3d": {"electrons_per_atom": 1.9, "centre_eV": -4.21, "lower_mark_eV": -7.5, "upper_mark_eV": -1.3}, "P 3p": {"electrons_per_atom": 1.0, "centre_eV": -5.27, "lower_mark_eV": -6.8, "upper_mark_eV": -2.3}, "O 2p": {"electrons_per_atom": 5.0, "centre_eV": -3.1, "lower_mark_eV": -6.9, "upper_mark_eV": -0.6}}, "shares_within_0.3_eV_of_the_valence_band_top_percent": {"O 2p": 93, "Cu 3d": 4, "Zn 3d": 1, "the rest": 1}, "shares_within_0.3_eV_of_the_conduction_band_bottom_percent": {"Cu 3d": 50, "O 2p": 42, "P 3p": 1, "the rest": 6}, "shares_of_the_highest_filled_state_percent": {"O 2p": 99, "the rest": 1}, "shares_of_the_lowest_empty_state_percent": {"Cu 3d": 52, "O 2p": 40, "P 3p": 1, "the rest": 7}}, "structure": {"cell": {"a": 8.504, "c": 20.391}, "sites": [["Cu", "6a", 0, 0, 0.0017], ["Zn", "6a", 0, 0, 0.142], ["Ti", "6a", 0, 0, 0.2876], ["P", "18b", 0.0408, 0.3722, 0.0624], ["O", "18b", 0.0179, 0.1811, 0.0683], ["O", "18b", 0.1336, 0.4684, 0.1248], ["O", "18b", 0.1477, 0.4754, 0.001], ["O", "18b", 0.1692, 0.4827, 0.3866]], "relaxed_in": "r²SCAN", "starting_structure": "a calculated one from the Materials Project"}, "ground_state": {"method": "r²SCAN", "program": "our DFT code", "energy_above_hull_meV_per_atom": 62, "magnetic_order": "antiferromagnetic"}, "notes_on_the_results": {"notes": ["The remaining notes are on the crystal's structure and ground state.", "Without a U, the gap in r²SCAN of a compound with moments on an open d shell can be several times too narrow."]}, "run_times": {"this_property": ["Our DFT code, r²SCAN single point with density of states (36 atoms, 4×4×4 k-mesh, 8×8×8 k-mesh for the density of states, spin-polarised): 3.9 min on 16 vCPUs (AMD EPYC)."]}}